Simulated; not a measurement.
{"series": "NiAl(110) | about 7.5 Cl atoms per nm² | another conductor", "what_changes": "that conductor, and with it the match of the lattices", "about": "These values are gathered from the members' own records, and the series may have further members that aren't given here. A pair of members is compared in the methods that have both. The methods disagree on it if two put it in opposite orders, each by more than any stated margin, and it's otherwise too close to tell if one is within that margin. Signs are counted likewise. A percentage is null where the mean size is within the margin. Agreement between methods doesn't show that they're right.", "quantities": [{"quantity": "the specific resistance at 300 K, in fΩ m²", "methods_and_checks": ["Landauer transmission at zero bias between perfect leads, by plane-wave DFT, with every method on one structure. The value is 1/G − (1/G₁ + 1/G₂)/2, where G₁ and G₂ are the ballistic conductances of the two leads alone. A join with foreign atoms is in the lowest form that was found with the conductors' faces free to rearrange, and not as a process would leave it. Leads of one conductor are aligned or twinned, so their clean join has no ordinary grain boundary and little or no resistance, whereas two conductors' has its own. Its values can differ twofold between nearly tied forms, or between repeats. This method missed its lab check. On sharp joins of 27 pairs of elemental metals, the main method differed from the resistances measured in cold, mostly sputtered multilayers by a factor of 1.8 on average, with 16 too high, and several off by over threefold. A magnet counted by a quarter of the sum of its two spins' resistances. Without the 4 pairs that mix most in those samples the mean factor was 1.6. Where two pairs' measurements differ by over 75%, it ordered them rightly 83% of the time. Through a layer of h-BN it was many orders of magnitude under the one measurement, whose transferred sheet may not have been in clean contact. We found no usable measurement for a conducting liner, a residue or a compound's join."], "members": [{"member": "Mo(110)", "note": "It has 7.5 per nm². 9:6 cells of Mo:NiAl, with their closest rows 16° apart and strains of up to 2.5%. From the bottom up, the repeat's layers of atoms around the Cl are 9 Mo / 9 Mo / 5 Cl + 1 Al + 1 Ni (over 0.6 Å) / 6 Al + 6 Ni, with 2.1, 2.0 and 2.7 Å between their mean heights. The plane there that the fewest bonds between the leads' atoms cross has 19% as many as in the lower crystal, counting a bond as fading from 2.79 to 3.12 Å. Other forms, in r²SCAN: 2.89 (0.04 J/m² higher) and 4.21 (0.05 J/m² higher).", "r²SCAN": 3.01, "PBEsol": 2.7, "LAK": 3.28}, {"member": "NiAl(110)", "note": "It has 6.9 per nm². From the bottom up, the repeat's layers of atoms around the Cl are 5 Al + 5 Ni / 4 Cl / 5 Al + 5 Ni / 5 Al + 5 Ni, with 3.6, 2.0 and 2.0 Å between their mean heights. One plane there is crossed by no bond of under 2.85 Å between the leads' atoms. Other forms, in r²SCAN: 21.1 (0.01 J/m² higher) and 21.7 (0.01 J/m² higher).", "r²SCAN": 26.1, "PBEsol": 21.2, "LAK": 28.7}, {"member": "Ru(0001)", "note": "It has 7.3 per nm². 13:7 cells of Ru:NiAl, with their closest rows 0° apart and strains of up to 1.1%. From the bottom up, the repeat's layers of atoms around the Cl are 13 Ru / 13 Ru / 4 Cl + 4 Ni + 3 Al (over 0.8 Å) / 4 Al + 3 Ni + 2 Cl / 7 Al + 7 Ni / 7 Al + 7 Ni, with 2.1, 2.3, 2.0, 2.0 and 2.0 Å between their mean heights. The plane there that the fewest bonds between the leads' atoms cross has 42% as many as in the lower crystal, counting a bond as fading from 2.72 to 3.03 Å. Other forms, in r²SCAN: 2.38 (0.04 J/m² higher) and 2.36 (0.05 J/m² higher, and with moments of up to 0.5 μB).", "r²SCAN": 2.47, "PBEsol": 2.37, "LAK": 2.55}], "agreement": {"margin": 0.02, "all methods": {"on_each_member's_sign": {"agree": 3, "disagree": 0}, "on_each_pair's_order": {"agree": 3, "disagree": 0}}, "PBEsol against r²SCAN": {"on_each_member's_sign": {"agree": 3, "disagree": 0}, "on_each_pair's_order": {"agree": 3, "disagree": 0}, "mean_difference": -1.77, "mean_absolute_difference_as_percent_of_the_mean_size": 16.8, "mean_absolute_difference_in_changes_between_members_as_percent_of_their_mean_size": 20.3}, "LAK against r²SCAN": {"on_each_member's_sign": {"agree": 3, "disagree": 0}, "on_each_pair's_order": {"agree": 3, "disagree": 0}, "mean_difference": 0.983, "mean_absolute_difference_as_percent_of_the_mean_size": 9.3, "mean_absolute_difference_in_changes_between_members_as_percent_of_their_mean_size": 10.7}}}, {"quantity": "the least work of separation that was found, with the foreign atoms free to take either face, in J/m²", "methods_and_checks": ["Plane-wave DFT, at 0 K, with the other methods as single points. A join with foreign atoms is in the lowest form that was found with the conductors' faces free to rearrange, and not as a process would leave it. Leads of one conductor are aligned or twinned, so their clean join has no ordinary grain boundary and little or no resistance, whereas two conductors' has its own. Its values can differ twofold between nearly tied forms, or between repeats. The work of separation is the least that was found for a cut at the join, with the foreign atoms free to take any place on either face, so a fast crack may need more. The leads' atoms only relax after each such move, though that can rebuild a face. None comes from or goes to the bulk on parting, so the faces keep any vacancies of the join. Works of adhesion missed our lab check, on 12 similar pairs, nearly all with Cu. Clean cells at 0 K differed from the measurements, most of which were made hot, by 99% of their size on average (10 too high)."], "members": [{"member": "Mo(110)", "note": "It has 7.5 per nm². 9:6 cells of Mo:NiAl, with their closest rows 16° apart and strains of up to 2.5%. From the bottom up, the repeat's layers of atoms around the Cl are 9 Mo / 9 Mo / 5 Cl + 1 Al + 1 Ni (over 0.6 Å) / 6 Al + 6 Ni, with 2.1, 2.0 and 2.7 Å between their mean heights. The plane there that the fewest bonds between the leads' atoms cross has 19% as many as in the lower crystal, counting a bond as fading from 2.79 to 3.12 Å. A small or negative work, as in RPBE, is unsure, since these methods have no long-range dispersion and only r²SCAN relaxed the gap. A negative one can mean that the rearranged halves lie lower, or that the faces repel at that gap in that method.", "r²SCAN": 0.26, "PBEsol": 0.44, "RPBE": -0.1}, {"member": "NiAl(110)", "note": "It has 6.9 per nm². From the bottom up, the repeat's layers of atoms around the Cl are 5 Al + 5 Ni / 4 Cl / 5 Al + 5 Ni / 5 Al + 5 Ni, with 3.6, 2.0 and 2.0 Å between their mean heights. One plane there is crossed by no bond of under 2.85 Å between the leads' atoms. A small or negative work, as in r²SCAN, PBEsol and RPBE, is unsure, since these methods have no long-range dispersion and only r²SCAN relaxed the gap. A negative one can mean that the rearranged halves lie lower, or that the faces repel at that gap in that method.", "r²SCAN": 0.07, "PBEsol": 0.06, "RPBE": -0.03}, {"member": "Ru(0001)", "note": "It has 7.3 per nm². 13:7 cells of Ru:NiAl, with their closest rows 0° apart and strains of up to 1.1%. From the bottom up, the repeat's layers of atoms around the Cl are 13 Ru / 13 Ru / 4 Cl + 4 Ni + 3 Al (over 0.8 Å) / 4 Al + 3 Ni + 2 Cl / 7 Al + 7 Ni / 7 Al + 7 Ni, with 2.1, 2.3, 2.0, 2.0 and 2.0 Å between their mean heights. The plane there that the fewest bonds between the leads' atoms cross has 42% as many as in the lower crystal, counting a bond as fading from 2.72 to 3.03 Å. On parting, 3 Al + 2 Ni of the leads moved by over 1 Å (up to 2.5), and the work includes whatever that rebuilding gains.", "r²SCAN": 1.04, "PBEsol": 1.2, "RPBE": 0.51}], "agreement": {"margin": 0.05, "all methods": {"on_each_member's_sign": {"agree": 1, "disagree": 1, "too_close_to_tell": 1}, "on_each_pair's_order": {"agree": 2, "disagree": 1}}, "PBEsol against r²SCAN": {"on_each_member's_sign": {"agree": 3, "disagree": 0}, "on_each_pair's_order": {"agree": 3, "disagree": 0}, "mean_difference": 0.11, "mean_absolute_difference_as_percent_of_the_mean_size": 25.5, "mean_absolute_difference_in_changes_between_members_as_percent_of_their_mean_size": 19.6}, "RPBE against r²SCAN": {"on_each_member's_sign": {"agree": 1, "disagree": 1, "too_close_to_tell": 1}, "on_each_pair's_order": {"agree": 2, "disagree": 1}, "mean_difference": -0.33, "mean_absolute_difference_as_percent_of_the_mean_size": 72.3, "mean_absolute_difference_in_changes_between_members_as_percent_of_their_mean_size": 44.3}}}]}